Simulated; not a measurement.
{"formula": "Ra2TiTaO6", "space_group": "I4/mmm", "property": "band gap", "method": {"name": "HSE06, without phonons or spin–orbit coupling, but for the values that name the coupling", "program": "dft", "known_error": "In our tests on seven magnetic oxides of Ti or V, HSE06's gap was 0.9 to 2.2 eV wider than the measured one."}, "notes": ["Whether the gap is direct is judged in the zone of the magnetic cell, which is twice as large as the crystal's primitive cell and folds its bands.", "HSE06 can hold up moments and open a false gap in a compound that is really a metal, as many with one d electron or a mixed valence are.", "That is with the moments along c, and is only an estimate, since a magnet's band edges may be other states in the two methods.", "The remaining notes are on the crystal's structure and ground state.", "Nearly all the compounds of Ra from which the hull is built are copies of like elements' compounds, so a missing competing phase is likelier than usual.", "r²SCAN+U can choose the wrong magnetic order, or give one to a crystal that really has none.", "A U can give moments to a compound with one d electron that really has none, as it does the metal SrVO₃, and VO₂, whose ions really pair.", "With a U, an order of the d orbitals can distort a crystal far more than it really does."], "structure": {"cell": {"a": 5.913, "c": 8.103}, "sites": [["Ra", "4d", 0, 0.5, 0.25], ["Ti", "2a", 0, 0, 0], ["Ta", "2b", 0, 0, 0.5], ["O", "4e", 0, 0, 0.2485], ["O", "8h", 0.2605, 0.2605, 0]], "relaxed_in": "r²SCAN+U (U = 1.4 eV on Ti)", "starting_structure": "a guess, made by putting other elements into another crystal's structure, with its cell estimated from like compounds, by learned potentials and a fit to DFT's volumes"}, "values": {"band_gap_eV": 1.77, "gap_type": "indirect", "least_direct_gap_eV": 1.84, "band_gap_with_spin_orbit_eV": 1.76, "sizes_of_the_largest_moments_within_atomic_spheres_μB": {"Ti": 0.69}}, "ground_state": {"method": "r²SCAN+U", "program": "dft", "energy_above_hull_meV_per_atom": 0, "band_gap_eV": 0.96, "band_gap_with_spin_orbit_eV": 0.95, "magnetic_order": "antiferromagnetic"}, "notes_on_the_results": {"notes": ["The gap with spin–orbit coupling is HSE06's, less the 0.01 eV that the coupling takes from the gap in r²SCAN+U on this structure.", "The remaining notes are on the crystal's structure and ground state.", "The crystal's relaxation began in space group Fm-3m with 10 atoms in the primitive cell, and didn't keep that symmetry."]}, "run_times": {"this_property": ["HSE06 single point with band energies (20 atoms, 3×3×3 k-mesh, bands at 9 k-points, spin-polarised): 82 s on 32 vCPUs (Intel Xeon)."]}}